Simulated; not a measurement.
{"formula": "BaTiSe3", "space_group": "Cmc2_1", "property": "Bader charges", "method": {"name": "r²SCAN+rVV10, with Bader's analysis of the density", "program": "our DFT code", "known_error": "In our tests on over 100 crystals, our DFT code's and VASP's mean charges of an element differed by 0.01 e in the median, and by about 0.3 e at most, in perchlorates, where our DFT code's match a calculation with all the electrons."}, "notes": ["A Bader charge is not an oxidation state: in a salt it's usually smaller, and in an alloy it also counts how the atoms share the space.", "Our own script averages the atoms' charges, and gives any maximum of the density on a bond between two like atoms of a non-metal or metalloid to those atoms.", "Electrons between the atoms, as in an electride, count as an atom's unless the density has a maximum there."], "caution": "The crystal's structure or ground state is in some doubt; see the notes after the results.", "structure": {"cell": {"a": 7.041, "b": 12.197, "c": 6.011}, "sites": [["Ba", "4a", 0, 0.1627, 0], ["Ti", "4a", 0, 0.4764, 0.238], ["Se", "4a", 0, 0.332, 0.5171], ["Se", "8b", 0.2477, 0.0865, 0.4908]], "relaxed_in": "r²SCAN+rVV10", "starting_structure": "a calculated one from the Open Quantum Materials Database"}, "values": {"mean_charges_e": {"Ba": 1.52, "Ti": 1.68, "Se": -1.07}, "mean_basin_volumes_Å3": {"Ba": 27.4, "Ti": 9.5, "Se": 30.7}}, "ground_state": {"method": "r²SCAN+rVV10", "program": "our DFT code", "energy_above_hull_meV_per_atom": 0, "magnetic_order": "none"}, "notes_on_the_results": {"notes": ["The remaining notes are on the crystal's structure and ground state.", "The ground state's bands, in r²SCAN+rVV10, touch or overlap only slightly, and that functional can close a real gap."]}, "run_times": {"this_property": ["Our DFT code, r²SCAN+rVV10 single point with Bader charges (10 atoms, 336 k-points): 29 s on 16 vCPUs (Intel Xeon)."]}}